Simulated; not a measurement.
{"formula": "BaBiO2Cl", "space_group": "Cmcm", "property": "large polarons", "method": {"name": "r²SCAN, by Fröhlich's model and Feynman's solution of it, from the band masses, the Born charges and the vibrations at Γ", "program": "dft", "known_error": "In our tests on six simple semiconductors and halides, the electrons' coupling lay within 20% of the value that follows from measurements in five (listed by Devreese, arXiv:cond-mat/0004497) and was half of it in CuCl (whose measured phonon we took from memory), and holes, edges of d or f bands and compounds of Pb, Bi or Po weren't tested."}, "notes": ["Spin–orbit coupling is left out. Where an edge is made of the levels of Bi, other than s levels, it can change that carrier's mass severalfold, and the other values change with the mass.", "Masses are in electron masses, at the polar phonons' energy from each band edge, and α is the Fröhlich coupling. The model leaves out short-range forces, which can trap a carrier whatever its α.", "Here k is in the reciprocal vectors of the cell that is given.", "The remaining notes are on the crystal's structure and ground state.", "With spin–orbit coupling a gap in r²SCAN is usually too narrow, so it needn't be nearer the real one than the gap without."], "caution": "Some of these results are doubtful; see the notes after them.", "structure": {"cell": {"a": 5.919, "b": 13.066, "c": 5.712}, "sites": [["Ba", "4c", 0, 0.1186, 0.25], ["Bi", "4c", 0, 0.4244, 0.25], ["O", "8e", 0.2743, 0, 0], ["Cl", "4c", 0, 0.7535, 0.25]], "relaxed_in": "r²SCAN", "starting_structure": "a calculated one from the Materials Project"}, "values": {"electron_frohlich_coupling": 3.47, "electron_polaron_binding_meV": 138, "electron_polaron_mass_m_e": 2.2, "hole_frohlich_coupling": 7.3, "hole_polaron_binding_meV": null, "hole_polaron_mass_m_e": null, "mean_longitudinal_polar_phonon_meV": 39}, "ground_state": {"method": "r²SCAN", "program": "dft", "energy_above_hull_meV_per_atom": 0, "magnetic_order": "none"}, "notes_on_the_results": {"notes": ["ε∞ is 3.86 and ε₀ is 12.1, and 1/ε∞ − 1/ε₀, as a mean over directions, is 0.176. The longitudinal polar modes that screen most lie between 18 and 60 meV. One mean stands for them only roughly.", "Electrons, at a point near k = (0.39, 0.06, 0): the conductivity mass is 0.85, and α uses ⟨√m⟩² = 1.0. Summed over the polar modes, α is 3.47, and with a mean phonon of 38 meV the length √(ħ/2mω) is 10.1 Å. The polaron is bound by 138 meV, and its mass is 2.2. With the band's anisotropy, the coupling is taken to add to the polaron's mass as α = 4.08 would in a round band. By direction and band, the masses run from about 0.46 to 3.4 or more, so one mass stands for them only roughly. Another valley at a point near k = (0, 0.89, 0), 0.09 eV further from the gap, is left out.", "Holes, at the zone-boundary point k = (0.5, 0.5, 0): the conductivity mass is 2.6, and α uses ⟨√m⟩² = 4.4. Summed over the polar modes, α is 7.30, and with a mean phonon of 38 meV the length √(ħ/2mω) is 4.8 Å. The polaron is bound by 322 meV, and its mass is 360. With the band's anisotropy, the coupling is taken to add to the polaron's mass as α = 10.42 would in a round band. By direction and band, the masses run from about 1.3 to 120 or more, so one mass stands for them only roughly. The polaron's binding and mass count as no value, since so strongly coupled a carrier may well trap itself and hop, which a large polaron's model doesn't describe.", "The remaining notes are on the crystal's structure and ground state.", "Without spin–orbit coupling, a wide gap in r²SCAN of an oxide of Bi is typically within about 10% of the measured edge of absorption."]}, "run_times": {"this_property": ["r²SCAN DFPT Γ-point phonons, permittivity and Born charges with their ground state (10 atoms, 48 k-points, further k-points of its own for the field's response): 24 s on 16 vCPUs (AMD EPYC).", "r²SCAN single point with band energies (10 atoms, 48 k-points, bands at 196 k-points): 8 s on 16 vCPUs (Intel Xeon).", "r²SCAN single point with band energies, 4 runs (10 atoms, 48 k-points): from 7 s (bands at 4 k-points) to 13 s (bands at 91 k-points) on 4 vCPUs (AMD EPYC), summing to 36 s.", "Together these used 11 vCPU-minutes."]}}